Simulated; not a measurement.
{"formula": "K3Cu(CN)4", "space_group": "R3c", "property": "electric field gradients and quadrupole couplings", "method": {"name": "r²SCAN", "program": "dft", "known_error": "In our tests on 74 crystals, 83 quadrupole couplings of various elements lay typically 10% from the measured ones, and within 25% four times in five, though small ones can be far off."}, "notes": ["The gradients are for atoms at rest. Vzz is the tensor's principal value of largest size. A coupling is the size of eQVzz/h, for the isotope's tabulated quadrupole moment Q (Stone, IAEA, INDC(NDS)-0833, 2021). A site's number counts its element's sites in the structure's order.", "The remaining notes are on the crystal's structure and ground state.", "The gap in r²SCAN is typically 20 to 30% too narrow, by our tests."], "caution": "Some of these results are doubtful; see the notes after them.", "structure": {"cell": {"a": 9.64, "c": 17.042}, "sites": [["K", "18b", 0.044, 0.4275, 0], ["Cu", "6a", 0, 0, 0.0567], ["C", "6a", 0, 0, 0.1712], ["C", "18b", 0.0171, 0.1971, 0.5198], ["N", "6a", 0, 0, 0.2399], ["N", "18b", 0.0107, 0.3803, 0.1684]], "relaxed_in": "r²SCAN", "starting_structure": "a calculated one from the Materials Project"}, "values": {"sites": {"K": {"Vzz_1e21_V_per_m2": 1.36, "asymmetry": 0.82, "isotope": "39K", "quadrupole_coupling_size_MHz": 1.98, "highest_NQR_line_MHz": 1.1}, "Cu": {"Vzz_1e21_V_per_m2": 0.48, "asymmetry": 0.0, "Vzz_axis": "along c (towards a neighbouring C)", "isotope": "63Cu", "quadrupole_coupling_size_MHz": 2.55, "highest_NQR_line_MHz": 1.28}, "C1": {"Vzz_1e21_V_per_m2": -6.82, "asymmetry": 0.0}, "C2": {"Vzz_1e21_V_per_m2": -6.93, "asymmetry": 0.03}, "N1": {"Vzz_1e21_V_per_m2": -8.02, "asymmetry": 0.0, "isotope": "14N", "quadrupole_coupling_size_MHz": 3.97, "highest_NQR_line_MHz": 2.97}, "N2": {"Vzz_1e21_V_per_m2": -8.06, "asymmetry": 0.03, "isotope": "14N", "quadrupole_coupling_size_MHz": 3.98, "highest_NQR_line_MHz": 3.02}}}, "ground_state": {"method": "r²SCAN", "program": "dft", "energy_above_hull_meV_per_atom": 44, "magnetic_order": "none"}, "notes_on_the_results": {"notes": ["By Löwdin's projections, Cu's d orbitals hold 9.55 electrons, and dxy + dx²−y² − (dxz + dyz)/2 − dz² is 0.00, with z along the axis of Vzz. These counts move charge from anions to cations, so they compare only between sites with like neighbours, and to about 0.03 electron. A positive imbalance makes Vzz more positive, but uneven p orbitals, which aren't counted, often outweigh it.", "Where the asymmetry is near 1, Vzz's sign and axis say little."]}, "run_times": {"this_property": ["r²SCAN single point with electric field gradients (24 atoms, 80 k-points): 32 s on 4 vCPUs (AMD EPYC).", "r²SCAN single point (24 atoms, 80 k-points): 45 s on 4 vCPUs (AMD EPYC).", "Together these used 5.1 vCPU-minutes."]}}